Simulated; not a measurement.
{"formula": "Rb3GaF6", "space_group": "P-1", "property": "band gap under pressure", "method": {"name": "r²SCAN, from cells of slightly less and more volume with the shape and atoms relaxed, at 0 K", "program": "dft", "known_error": "In our tests of r²SCAN on nine mostly stiff crystals without moments, the gap's dE/d ln V was on average 1.0 eV from the measured one and its dE/dP 7 meV per GPa, though a soft crystal's error per GPa can be many times that."}, "notes": ["The remaining notes are on the crystal's structure and ground state.", "The gap of a halide in r²SCAN is typically 25 to 35% too narrow, by our tests."], "caution": "Some of these results are doubtful; see the notes after them.", "values": {"gap_slope_with_pressure_meV_per_GPa": null, "gap_slope_with_log_volume_eV": null, "least_direct_gap_slope_with_log_volume_eV": null, "hydrostatic_bulk_modulus_GPa": null}, "structure": {"cell": {"a": 6.233, "b": 6.241, "c": 6.442, "alpha": 61.43, "beta": 89.93, "gamma": 59.91}, "sites": [["Rb", "1a", 0, 0, 0], ["Rb", "2i", 0.2446, 0.5047, 0.7362], ["Ga", "1f", 0.5, 0, 0.5], ["F", "2i", 0.235, 0.0141, 0.6504], ["F", "2i", 0.3258, 0.4169, 0.3401], ["F", "2i", 0.3086, 0.0663, 0.2209]], "relaxed_in": "r²SCAN", "starting_structure": "a calculated one from the Alexandria database"}, "ground_state": {"method": "r²SCAN", "program": "dft", "energy_above_hull_meV_per_atom": 8, "band_gap_eV": 6.83, "magnetic_order": "none"}, "notes_on_the_results": {"notes": ["Under pressure the cell's shape doesn't follow smoothly, so the numbers that follow may be far off, and don't count as results. With 2% less and more volume (steps of 0.02 in ln V), and the shape and atoms relaxed, the pressure changes by +0.85 and −0.76 GPa, which is a bulk modulus of 40.2 GPa. Each 1% of volume changes a by 0.07%, b by 0.67% and c by 0.51%, and the angles too. The r²SCAN gap changes by +102 meV when squeezed and by −100 meV when stretched, so dE/d ln V is −5.06 eV and dE/dP is 125.8 meV per GPa. The least direct gap changes by +114 meV when squeezed and by −114 meV when stretched, so its dE/d ln V is −5.70 eV and its dE/dP is 141.8 meV per GPa.", "The remaining notes are on the crystal's structure and ground state.", "The crystal lies 8 meV per atom above another structure of this formula, one built by analogy with a form of Rb₂KGaF₆, in space group I4/m."]}, "run_times": {"this_property": ["r²SCAN relaxation in a fixed cell, 11 runs (10 atoms, 6×6×6 k-mesh): from 12 s (1 step) to 28 s (3 steps) on 16 vCPUs (Intel Xeon), summing to 4.2 min.", "r²SCAN single point with band energies, 3 runs (10 atoms, bands at 119 k-points): from 8 s to 22 s (both of those: 60 k-points) on 16 vCPUs (Intel Xeon), summing to 42 s.", "Together these used 79 vCPU-minutes."]}}